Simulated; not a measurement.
{"formula": "Rb4CrSe4", "space_group": "P4_2/nmc", "property": "refractive index and optical absorption", "method": {"name": "r²SCAN+rVV10 by independent particles, moved to HSE06's gap, without excitons, local fields, phonons or spin–orbit coupling", "program": "dft", "known_error": "We have no test on magnets, and in our tests on 54 other crystals with direct gaps over 1.2 eV, it missed the refractive index measured below the gap by 3% on average."}, "notes": ["In a magnet one shift for all transitions is crude, and those within an ion's own shell, which colour many such crystals, are missing.", "HSE06 can open a false gap in a magnetic chalcogenide, pnictide or intermetallic compound of V, Cr, Fe, Co or Ni that is really a metal, or make a real gap far too wide: in one of our tests three times the measured one.", "The onsets share the error of HSE06's gap. In our tests on 44 magnetic insulators of 3d metals, HSE06 missed the measured gap, mostly an edge of absorption, by 0.7 eV on average, and was usually too wide.", "The remaining notes are on the crystal's structure and ground state.", "Without a U, the gap in r²SCAN+rVV10 of a compound with moments on an open d shell can be several times too narrow.", "r²SCAN+rVV10 can choose the wrong magnetic order, or give one to a crystal that really has none."], "caution": "Some of these results are doubtful; see the notes after them.", "structure": {"origin_choice": 2, "cell": {"a": 9.429, "c": 7.146}, "sites": [["Rb", "8g", 0.25, 0.0277, 0.5953], ["Cr", "2a", 0.75, 0.25, 0.75], ["Se", "8g", 0.25, 0.5438, 0.0712]], "relaxed_in": "r²SCAN+rVV10", "starting_structure": "a calculated one from the Alexandria database"}, "values": {"refractive_index_at_long_wavelengths": 2.06, "electronic_permittivity": 4.23, "refractive_index_at_589_nm": 2.35, "birefringence_at_long_wavelengths": 0.05, "birefringence_at_589_nm": 0.0, "abbe_number": null, "onset_of_direct_absorption_at_1_per_μm_eV": 1.99, "onset_above_band_gap_eV": 0.11, "onset_of_direct_absorption_at_10_per_μm_eV": 2.22, "direct_absorption_at_589_nm_per_μm": 8.9, "efficiency_of_an_ideal_solar_cell_0.5_μm_thick_by_direct_absorption_percent": 20.9}, "ground_state": {"method": "r²SCAN+rVV10", "program": "dft", "energy_above_hull_meV_per_atom": 3, "magnetic_order": "ferromagnetic", "kind_of_order_is_decided_in_this_method": false}, "notes_on_the_results": {"notes": ["Every transition is moved up by 0.89 eV, which makes the least direct gap 1.99 eV, as in HSE06. The band gap in HSE06 is 1.88 eV, and without phonons nothing is absorbed between the two.", "The transition across r²SCAN+rVV10's least direct gap, at Γ, is weak: its Kane energy 2|p|²/m is 0.22 eV, as a mean over polarisations (0.33 across c and 0.00 along c). That is summed over the 2 transitions within about 0.03 eV of the lowest. The first transition at that point whose mean Kane energy is 1 eV or more lies 1.65 eV higher.", "Some polarisation reaches 1 per μm at 1.99 eV, and at 2.09 eV all of them do, a spread of 0.11 eV. By axis, it is first reached at 1.99 eV across c and 2.09 eV along c.", "Up to 9 eV, the mean ε₂, smoothed by 0.1 eV, has 5 peaks, of which the lowest in energy and the most prominent are 1.7 at 2.2 eV, 4.1 at 4.1 eV, 5.1 at 5.3 eV and 4.1 at 6.4 eV.", "Light of 589 nm lies above the direct gap, so the index there is the real part of a complex one, which we haven't tested and which can change fast with the wavelength. The index doesn't rise from 656 nm to 486, where it is 2.35 and 2.26, so it has no Abbe number.", "Sunlight (AM1.5G) offers 17.5 mA/cm² above the band gap of 1.88 eV, of which a film 500 nm thick on a mirror, with no reflection at its front, absorbs 14.4 by direct transitions. With only the radiative loss of a perfect absorber with that gap, a film's efficiency would be 20.9%.", "The remaining notes are on the crystal's structure and ground state.", "The magnetic order is undecided, since the lowest states are too close to rank with confidence. The spins lie 7.1 Å or more apart and hardly couple, so they would be paramagnetic at all but the lowest temperatures.", "The gap depends on the order: in r²SCAN+rVV10 and on the same k-points, another state, with opposed spins and no net moment, has a gap that is 0.15 eV wider."]}, "run_times": {"this_property": ["HSE06 single point with band energies (18 atoms, 3×3×3 k-mesh, bands at 6 k-points, spin-polarised): 72 s on 32 vCPUs (Intel Xeon).", "r²SCAN+rVV10 single point with independent-particle optics (18 atoms, 64 k-points, 234 bands, k·p interpolation between the k-points, spin-polarised): 1.9 min on 16 vCPUs (Intel Xeon).", "r²SCAN+rVV10 single point with independent-particle optics (18 atoms, 64 k-points, 1 k-point for the optics, 41 empty bands, spin-polarised): 96 s on 16 vCPUs (Intel Xeon).", "Together these used 95 vCPU-minutes."]}}